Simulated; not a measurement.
{"formula": "SrYAgS3", "space_group": "C2/m", "property": "Seebeck coefficient against doping and temperature", "of": {"carriers": "holes"}, "method": {"name": "Boltzmann equation at a constant relaxation time, on r²SCAN's bands with spin–orbit coupling", "program": "The DFT code and BoltzTraP2 26.3.1", "known_error": "In our only tests with gaps over 1 eV in r²SCAN, on three oxides and TiCoSb, whose gaps reach 2.2 eV, it fell short of all 14 measured coefficients, typically by a third. Our checks add no k-points between the lines that a note describes, so a value can occasionally be off by several times what they show, above all where many bands cross near an edge, as in a supercell."}, "notes": ["Each mass is that of one parabolic band with as many holes and the same conductivity or Seebeck coefficient.", "While one sign of carrier conducts, the coefficient depends on how the relaxation time changes with energy, and not on its length. The second set of values has scattering in proportion to the density of states, which in doped crystals missed measurements by more, nearly always falling short, and sometimes had the wrong sign.", "The highest power factor is sought among the dopings of 10¹⁷ to 10²¹ per cm³ that give the coefficient the carriers' own sign, and leave the Fermi level within 0.5 eV of the gap.", "Doping only moves the Fermi level in the static crystal's bands, which is crude at 10²¹ per cm³. Phonon drag and polarons are left out, and whether the crystal can be so doped or so heated isn't calculated.", "The remaining notes are on the crystal's structure and ground state.", "r²SCAN puts Cu's and Ag's filled d levels too high, so such a compound's gap is typically 0.6 to 1.1 eV too narrow, and can close."], "caution": "Some of these results are doubtful; see the notes after them.", "values": {"net_doping_per_cm3": [1e+18, 1e+19, 1e+20, 1e+21], "seebeck_coefficient_microvolt_per_K": {"300 K": [513, 316, 128, 11], "600 K": [580, 382, 186, 26], "900 K": [610, 418, 221, 46]}, "seebeck_coefficient_with_scattering_by_density_of_states_microvolt_per_K": {"300 K": [482, 288, 115, -19], "600 K": [558, 361, 167, -20], "900 K": [574, 393, 196, -3]}, "seebeck_coefficient_by_axis_microvolt_per_K": {"best conducting": {"300 K": [511, 314, 126, 10], "600 K": [577, 379, 184, 22], "900 K": [608, 415, 218, 39]}, "second": {"300 K": [520, 322, 132, 5], "600 K": [584, 386, 189, 13], "900 K": [608, 418, 220, 33]}, "third": {"300 K": [450, 254, 104, 99], "600 K": [640, 447, 293, 173], "900 K": [714, 595, 409, 204]}}, "conductivity_over_relaxation_time_1e18_per_ohm_m_s": {"300 K": [0.042, 0.41, 3.9, 23], "600 K": [0.037, 0.37, 3.6, 21], "900 K": [0.033, 0.33, 3.1, 19]}, "conductivity_over_relaxation_time_by_axis_1e18_per_ohm_m_s": {"best conducting": {"300 K": [0.083, 0.82, 7.7, 43], "600 K": [0.073, 0.73, 6.9, 39], "900 K": [0.063, 0.63, 6.0, 34]}, "second": {"300 K": [0.041, 0.41, 4.0, 24], "600 K": [0.038, 0.38, 3.7, 22], "900 K": [0.034, 0.34, 3.3, 19]}, "third": {"300 K": [0.00095, 0.0089, 0.052, 2.5], "600 K": [0.00074, 0.0073, 0.071, 2.9], "900 K": [0.0012, 0.012, 0.13, 3.2]}}, "undoped_seebeck_coefficient_microvolt_per_K": {"600 K": -214, "900 K": -185}, "undoped_seebeck_coefficient_with_scattering_by_density_of_states_microvolt_per_K": {"600 K": -699, "900 K": -472}, "undoped_seebeck_coefficient_by_axis_microvolt_per_K": {"best conducting": {"600 K": -1, "900 K": -50}, "second": {"600 K": -319, "900 K": -255}, "third": {"600 K": -1053, "900 K": -698}}, "undoped_conductivity_over_relaxation_time_1e18_per_ohm_m_s": {"600 K": 5.9e-05, "900 K": 0.0044}, "undoped_conductivity_over_relaxation_time_by_axis_1e18_per_ohm_m_s": {"best conducting": {"600 K": 9.3e-05, "900 K": 0.0069}, "second": {"600 K": 6.8e-05, "900 K": 0.0051}, "third": {"600 K": 1.5e-05, "900 K": 0.0011}}, "undoped_carriers_of_each_sign_per_cm3": {"600 K": 610000000000000.0, "900 K": 4.9e+16}, "fermi_level_below_the_valence_band_top_eV": {"300 K": [-0.09, -0.03, 0.05, 0.33], "600 K": [-0.24, -0.12, 0.02, 0.31], "900 K": [-0.4, -0.22, -0.02, 0.28]}, "conductivity_mass_in_electron_masses": {"300 K": [0.67, 0.68, 0.72, 1.2], "600 K": [0.75, 0.76, 0.79, 1.3], "900 K": [0.86, 0.86, 0.9, 1.5]}, "seebeck_mass_in_electron_masses": {"300 K": [1.2, 1.2, 1.1, 0.38], "600 K": [0.98, 0.97, 0.92, 0.43], "900 K": [0.87, 0.86, 0.83, 0.52]}, "highest_power_factor_over_relaxation_time_1e10_W_per_m_K2_s": {"300 K": 6.8, "600 K": 12, "900 K": 16}, "doping_at_that_power_factor_per_cm3": {"300 K": 6e+19, "600 K": 1e+20, "900 K": 2e+20}, "seebeck_coefficient_at_that_power_factor_microvolt_per_K": {"300 K": 164, "600 K": 173, "900 K": 183}, "gap_of_these_bands_eV": 1.17}, "structure": {"cell": {"a": 17.332, "b": 3.971, "c": 8.362, "beta": 103.61}, "sites": [["Ag", "4i", 0.021, 0, 0.7119], ["Sr", "4i", 0.3668, 0, 0.9297], ["Y", "4i", 0.3354, 0, 0.4137], ["S", "2a", 0, 0, 0], ["S", "2d", 0, 0.5, 0.5], ["S", "4i", 0.1724, 0, 0.3614], ["S", "4i", 0.1802, 0, 0.819]], "relaxed_in": "r²SCAN", "starting_structure": "a calculated one, made by putting other elements into a structure from the Materials Project or the Crystallography Open Database and relaxing it with the learned potential PET-OMat"}, "ground_state": {"method": "r²SCAN", "program": "dft", "energy_above_hull_meV_per_atom": 4, "magnetic_order": "none"}, "notes_on_the_results": {"notes": ["The bands have a gap of 1.17 eV, against a gap of 1.18 eV without spin–orbit coupling.", "Within 0.3 eV of their top, the valence bands have maxima at Γ (one valley).", "The sums count the calculated bands' states within 1.2 eV of the band edges, with BoltzTraP2's limit on the Fermi function's argument (fd._FD_XMAX) set to 60. For the second set, our script finds the mean squared velocity at each energy in bins of 0.005 meV, on up to eight randomly shifted k-meshes.", "BoltzTraP2 interpolated the bands from 456 k-points that symmetry leaves distinct, and misses further points near the edges by about 1 meV. The crystal's lattice planes lie up to 8.4 Å apart, so each k-point near a band edge was put on a line of 16 across the zone, at right angles to those planes. As a check, the sums were repeated with lines of half as many, and with a Fourier series that is smoother from one line to the next, each time with other random shifts. That changes the given tables of Seebeck coefficients and conductivities by 2% or less, with a coefficient's size taken as at least 86 μV/K and at most 500.", "At 900 K and light doping, the undoped crystal's own electrons and holes shrink the second set's values. Those values then hang on the gap.", "The undoped values hang on the gap, and the coefficient above all on the assumption that electrons and holes have the same relaxation time. At 600 and 900 K they hold only for a perfect crystal, since a real one's defects can outnumber so few carriers. At 300 K so few carriers cross the gap that they aren't given.", "The values without an axis are for grains of all orientations side by side. In so low a symmetry the axes are the conductivity's principal ones, which are found anew at each doping and temperature. It can conduct under 5% as well along the third as it does at best, so the coefficient there is of little use, and a few carriers of the other sign can set it."]}, "run_times": {"this_property": ["r²SCAN+SOC single point with band energies, 3 runs (12 atoms, 36 k-points): from 33 s (bands at 92 k-points) to 55 s (bands at 104 k-points) on 16 vCPUs (AMD EPYC), summing to 2.1 min.", "r²SCAN+SOC single point with band energies (12 atoms, 36 k-points, bands at 244 k-points): 3.1 min on 16 vCPUs (Intel Xeon).", "BoltzTraP2, band interpolation and Boltzmann transport, 3 runs (12 atoms, 8 bands): from 10 s (320 irreducible k-points) to 13 s (456 irreducible k-points) on 4 vCPUs (AMD EPYC), summing to 35 s.", "BoltzTraP2, band interpolation and search for valleys (12 atoms, 8 bands, 218 irreducible k-points): 3 s on 4 vCPUs (AMD EPYC).", "Together these used 86 vCPU-minutes."]}}